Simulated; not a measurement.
{"formula": "Be3Mn4Si3O12S", "space_group": "P-43n", "property": "the elastic constants, and the bulk, shear and Young's moduli", "method": {"name": "small strains, starting from the crystal as relaxed in MS2", "program": "VASP 6.6.1", "run_in": "MS2", "as_run": ["VASP strained the relaxed crystal, in MS2."], "in_general": "The cell is strained slightly along each independent direction, its atoms are relaxed, and the elastic constants are read from the stresses, in the ground state's own method and magnetic order. The moduli are Hill's means for a dense polycrystal at 0 K. They say how a perfect crystal gives at first, and nothing of when it yields or breaks. Our DFT code, VASP or ABINIT gives the forces and stresses, and our own scripts fit the constants to them. Outside our DFT code they also relax the atoms, and they correct VASP's stress for its cutoff."}, "notes": ["VASP strained the relaxed crystal, in MS2."], "structure": {"cell": {"a": 8.253}, "sites": [["Be", "6c", 0.25, 0.5, 0], ["Mn", "8e", 0.1686, 0.1686, 0.1686], ["Si", "6d", 0.25, 0, 0.5], ["O", "24i", 0.0853, 0.3594, 0.6405], ["S", "2a", 0, 0, 0]], "relaxed_in": "MS2", "starting_structure": "a calculated one from the Materials Project"}, "values": {"bulk_modulus_in_GPa": 122, "shear_modulus_in_GPa": 45, "Young's_modulus_in_GPa": 120}, "notes_on_the_results": {"notes": ["Elastic constants in GPa (atoms relaxed under strains of about 1%, averaged over magnetic domains): C₁₁ = 169, C₁₂ = 98.7, C₄₄ = 52.9.", "A polycrystal, by Hill's mean: bulk modulus 122 GPa, shear modulus 44.8 GPa, Young's modulus 120 GPa, Poisson's ratio 0.34."]}, "run_times": {"this_calculation": ["The learned potential PET-OMat, finite-difference Hessian to precondition DFT's relaxation, 5 runs (46 atoms): 20 to 33 s each on 4 vCPUs (AMD EPYC), summing to 2.2 min.", "VASP, MS2 relaxation in a fixed cell for the elastic constants, 5 runs (46 atoms, 36 k-points, spin-polarised): from 26 min (2 steps) to 2.0 h (11 steps) on 32 vCPUs, summing to 4.7 h.", "Together these used 151 vCPU-hours."]}}